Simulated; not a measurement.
{"property": "binding of a point defect to a dislocation", "host": "BAs", "host_structure": "zinc-blende", "dislocation": "30° Shockley partial", "burgers_vector": "1/6⟨112⟩, 1.95 Å long", "line": "⟨110⟩", "glide_plane": "{111}", "core": "B core", "form": "glide set, with its core atoms paired along the line", "defect": "In in place of As", "series": ["Substitutes for As, and its vacancy, at the 30° Shockley partial (B core) in BAs, by defect", "In in place of As at the dislocations of BAs, by dislocation"], "definition": "The defect's energy in the perfect crystal less that at its best place found at the core, each over the same cell without it, so that a positive value means attraction. The defect is defined by the atoms added and removed, and may take any shape. The main value has the Fermi level at the middle of each method's own gap, and on each side the charge that HSE06 makes stable there, among those found. The cores' own bands keep their filling. The guest has left its site and is bonded to As, as when it changes places with a neighbour, both at the core and in the perfect crystal. No start had the guest and that neighbour far apart, which may be lower still.", "cell": "A periodic cell of 576 atoms, 13.5 Å long along the line, has two straight dislocations of opposite sign, joined by a ribbon of intrinsic stacking fault. Each lies 16 Å from the nearest other, and the cell was strained to cancel its mean stress, except along the line. The two cores are chemically unlike, and can carry opposite charges, which shifts each one's electrostatic potential. One dislocation takes the defect.", "method": "Plane-wave PAW DFT in our DFT code, at 0 K, with no vibrations or spin–orbit coupling. Every run has a cutoff of 330 eV (the middle of its fade, and below the program's default for many elements), with our DFT code's larger frozen core for As, and Gaussian smearing of 0.01 eV. r²SCAN relaxed the structures, at its own lattice. The values in HSE06 and a dielectric-dependent r²SCAN hybrid (10.7% exact exchange, which is 1/ε∞ in r²SCAN) are single points on those. Each supercell's energy follows our DFT code's search for lower electronic states, magnetic ones included. The reference is a perfect supercell of 576 atoms with the same length along the line. Forces are under 0.02 eV/Å, at the k-point (¼, ¼, ¼). Charged cells have Kumagai and Oba's correction, with r²SCAN's static permittivity (a mean of 9.4), and the two cells are aligned by the potential at the atoms farthest from the cores. A charge counts only where our own test finds its carriers bound to the defect, and not spread through the cell or along a core. A carrier that only a hybrid's own relaxation would trap is missed.", "search": "At the core the learned potential PET-MAD made 68 relaxations, from unlike sites and from random leaps. At each charge of the main search another learned potential relaxed 48 starts. DFT relaxed 45 structures: the lowest of those and some sites picked for their strain or bonding, and at other charges its own lowest and some with a bond opened, and some in which the guest had changed places with a neighbour, on selected bonds only. The perfect crystal was searched likewise, with 11 in DFT, some from such a change of places.", "known_errors": "This kind of calculation missed its small check against measurements. In Si, r²SCAN binds neutral O 44% and neutral B 90% more strongly than measured, and neutral Au 53% more weakly, though measurements average over sites. A weaker check of sites, mostly against images of nitride alloys, passed with 9 of 10: in eight cases in GaN, AlN and diamond (four from one experiment) r²SCAN puts the solute on the observed side of the core, as its size alone would, and in GaN it picks the dislocation that gathers more Al, but not the one that gathers more Mg. Binding energies in other hosts, and the charge levels, are unchecked. In 15 repeats, a cell with 1.8 times the atoms changed r²SCAN's binding by 0.025 eV (3%) on average, and by up to 0.08 eV (20%) for a charged dopant in GaAs. In 5, a longer line changed it by 0.016 eV (1%) on average. In 29 random cases, two searches from different seeds, one twice as wide and neither with exchanges of atoms, gave main values within 0.05 eV in 25. For a vacancy and an interstitial in SiC they differed by 0.6 and 0.7 eV (19 and 66%). In 6 cases the energy at some charge differed by over 0.1 eV, so the other charges and the levels are less sure. On 67 bindings in 14 semiconductors, r²SCAN in VASP differed by 0.024 eV (2%) on average, and at most by 0.18 eV (43%), for Cu in InP. That leaves out five in which VASP ended in another spin state, and those in which it gave no value. In 58 tests of r²SCAN, PBEsol and RPBE on small cells, these settings gave forces within 0.5% of those at 600 eV with the default cores.", "doubts": ["Some of these results are doubtful; see the notes after them."], "charge": {"at_the_core": 0, "in_the_perfect_crystal": -1}, "binding_energy_eV": {"r²SCAN": 1.29, "HSE06": 1.46, "dielectric-dependent r²SCAN hybrid": 1.35}, "by_charge": {"+3": {"r²SCAN at the core": "leaves holes in a band", "r²SCAN in the perfect crystal": "not calculated"}, "+2": {"r²SCAN at the core": "4 B at 2.26–2.36 Å, 0.0 μB, but not stable while the clean core is neutral, so the core itself may hold these carriers", "r²SCAN in the perfect crystal": "leaves holes in a band"}, "+1": {"r²SCAN at the core": "4 B at 2.27–2.36 Å, 1.0 μB, but not stable while the clean core is neutral, so the core itself may hold these carriers", "r²SCAN in the perfect crystal": "4 B at 2.27–2.28 Å, 3.0 μB, and metastable, as freeing carriers to a band gains 0.40 eV"}, "0": {"r²SCAN at the core": "2 B + 3 As at 2.34–2.61 Å, 0.0 μB", "r²SCAN in the perfect crystal": "1 B + 3 As at 2.24–2.49 Å, 0.0 μB", "binding_eV": {"r²SCAN": 1.5, "HSE06": 1.66}}, "−1": {"r²SCAN at the core": "1 B + 3 As at 2.24–2.55 Å, 1.0 μB", "r²SCAN in the perfect crystal": "1 B + 3 As at 2.19–2.49 Å, 1.0 μB", "binding_eV": {"r²SCAN": 0.81, "HSE06": 0.81}}, "−2": {"r²SCAN at the core": "changes the other dislocation's bonds, probably by passing carriers to it", "r²SCAN in the perfect crystal": "1 B + 3 As at 2.13–2.49 Å, 0.0 μB"}}, "charge_levels": {"about": "Transitions between the charges that count, in eV above the perfect crystal's valence edge, so with no shallow, hydrogen-like ones. HSE06 has only the charges that r²SCAN makes stable, or nearly so, in or near its gap, at the core or in the crystal. The core's are given only within the window in which the clean core stays neutral, as judged by the clean array's bands and by opening a bond to trap two carriers.", "r²SCAN": {"crystal's_gap": 1.4, "in_the_perfect_crystal": {"0/−1": 0.49, "−1/−2": 1.11}, "window": [0.11, 0.7], "at_the_core": "none found", "binding_eV_with_the_Fermi_level_at_the_window's_ends": [1.5, 1.29]}, "HSE06": {"crystal's_gap": 1.84, "in_the_perfect_crystal": {"0/−1": 0.72, "−1/−2": 1.38}, "window": [0.12, 1.16], "at_the_core": "none found", "binding_eV_with_the_Fermi_level_at_the_window's_ends": [1.66, 1.22]}}, "by_place": {"about": "r²SCAN's binding at each unlike place that it relaxed, with the charge 0 there and in the perfect crystal. In the crystal the guest has changed places with a neighbour, so a place where it has kept its site is omitted, unless that is the best. Where the guest has left its site, x and y are its own, and the volume is that site's.", "columns": ["x from the core's middle (Å)", "y", "the clean site's volume (% over the crystal's)", "nearest atoms", "binding (eV)"], "rows": [[2.3, 0.2, 1.3, "2 B + 3 As at 2.34–2.61 Å", 1.5], [1.7, -2.7, 0.5, "2 B + 3 As at 2.30–2.81 Å", 1.06], [1.5, -2.0, 1.3, "2 B + 3 As at 2.28–2.57 Å", 1.01], [-1.4, -2.0, 0.2, "3 B + 3 As at 2.28–2.73 Å", 0.98], [1.5, -2.0, 12.7, "2 B + 3 As at 2.26–2.62 Å", 0.89], [0.4, 0.2, 1.3, "2 B + 2 As at 2.23–2.52 Å", 0.63], [2.6, 0.0, 12.7, "2 B + 3 As at 2.26–2.63 Å", 0.62], [-2.2, -0.2, 12.3, "2 B + 3 As at 2.24–2.65 Å", 0.51], [-0.1, 0.2, 12.3, "3 B + 2 As at 2.30–2.52 Å", 0.34], [0.4, 0.2, 12.7, "3 B + 3 As at 2.31–2.86 Å", 0.29], [2.4, 0.2, 12.7, "2 B + 3 As at 2.24–2.56 Å", -0.02]]}, "structures_in_r²SCAN": {"about": "Of the main states. Atoms are given in Å from the guest, with z along the line, and at the core y normal to {111}. The crystal's nearest neighbours are 2.07 Å apart. A Löwdin charge depends on its basis, and suits only a comparison of the two places.", "clean_core": {"period_ang": 6.77, "in_6.77_ang_of_line": {"rings_of_3_4_5_or_7_atoms": {"5": 3}, "atoms_without_their_four_usual_neighbours": {"B bonded to 3 As and 1 B": 2}}, "shortest_and_longest_bonds_ang": {"B–As": [2.0, 2.19], "B–B": [1.82, 1.82]}, "least_and_greatest_bond_angle_deg": [87, 130]}, "at_the_core": {"ang_from_the_core's_middle": 2.3, "side": "level with its middle", "clean_site's_Voronoi_volume_percent_over_the_crystal's": 1.3, "clean_site's_neighbours": {"B": 4}, "nearest_atoms": "2 B + 3 As at 2.34–2.61 Å", "ang_off_its_site": 1.55, "host_atoms_that_moved_over_0.3_bonds": 1, "Lowdin_charge_e": 0.42, "moment_added_to_the_cell_muB": 0.0, "shape": "The guest has left its site and is bonded to As, as when it changes places with a neighbour. The clean site is the one that it has left.", "atoms": ["In 0.00 0.00 0.00", "B -0.75 -0.79 -2.07", "B -2.02 0.17 -1.43", "As -0.74 -0.68 2.32", "As 0.67 2.37 0.59", "As 2.50 -0.71 0.23", "B 0.55 -0.04 -2.97", "B -0.25 2.96 -1.12", "B -0.75 -2.55 -1.84", "As -2.14 2.21 -1.00", "As 0.26 -3.31 -0.01", "B -0.72 -2.72 1.78", "As 0.69 2.11 -2.82", "B 2.32 -2.78 0.10"]}, "in_the_perfect_crystal": {"nearest_atoms": "1 B + 3 As at 2.19–2.49 Å", "ang_off_its_site": 1.64, "host_atoms_that_moved_over_0.3_bonds": 1, "Lowdin_charge_e": 0.38, "moment_added_to_the_cell_muB": 1.0, "guest's_Hirshfeld_moment_muB": 0.16, "charge_correction_eV": 0.09, "shape": "The guest has left its site and is bonded to As, as when it changes places with a neighbour.", "atoms": ["In 0.00 0.00 0.00", "B 0.01 2.19 0.00", "As 1.10 -1.18 1.89", "As 1.10 -1.18 -1.89", "As -2.19 -1.18 0.00", "B -0.87 2.33 1.52", "B -0.87 2.33 -1.52", "B 1.76 2.33 0.00", "B 0.02 -0.43 3.45", "B 0.02 -0.43 -3.45", "B -3.00 -0.43 1.72", "B -3.00 -0.43 -1.72", "B 3.00 -0.43 1.74", "B 3.00 -0.43 -1.74", "As -2.89 1.65 1.66", "As -2.88 1.65 -1.66", "As 0.01 1.65 3.34", "As 0.01 1.65 -3.34", "As 2.89 1.65 1.67", "As 2.89 1.65 -1.67"]}}, "notes_on_the_results": {"doubts": ["In r²SCAN the clean cell would itself take up charge at that Fermi level, so the neutral line isn't the true reference there."]}, "run_times": ["r²SCAN relaxation of the host alone in the dipole's cell, with a search for lower electronic states, in our DFT code (576 atoms): 33 s on one H100.", "a search of a defect's sites and shapes, with the learned potential PET-MAD, 2 runs (576 atoms): 210 to 330 s each on 16 vCPUs (AMD EPYC 9755).", "r²SCAN relaxation of the defect in the dipole's cell, with a search for lower electronic states, in our DFT code, 45 runs (576 atoms): 22 to 176 s each on one H100.", "relaxations with a learned potential, and not DFT, 11 runs (576 atoms): 4 to 10 s each on one shared H100.", "r²SCAN relaxation of the host after the guest has left, in the dipole's cell, with a search for lower electronic states, in our DFT code, 2 runs (576 atoms): 21 to 22 s each on one H100.", "HSE06 single point of the defect in the dipole's cell, with a search for lower electronic states, in our DFT code, 3 runs (576 atoms): 35 to 87 s each on one H100.", "HSE06 single point of the host alone in the dipole's cell, with a search for lower electronic states, in our DFT code (576 atoms): 39 s on one H100.", "r²SCAN relaxation of carriers that the clean core traps, in the dipole's cell, with a search for lower electronic states, in our DFT code, 2 runs (576 atoms): 32 to 42 s each on one H100.", "dielectric-dependent r²SCAN hybrid single point of the defect in the dipole's cell, with a search for lower electronic states, in our DFT code (576 atoms): 45 s on one H100.", "dielectric-dependent r²SCAN hybrid single point of the host alone in the dipole's cell, with a search for lower electronic states, in our DFT code (576 atoms): 48 s on one H100.", "r²SCAN relaxation of the host alone in the perfect supercell, with a search for lower electronic states, in our DFT code (576 atoms): 20 s on one H100.", "r²SCAN relaxation of the defect in the perfect supercell, with a search for lower electronic states, in our DFT code, 11 runs (576 atoms): 21 to 209 s each on one H100.", "HSE06 single point of the defect in the perfect supercell, with a search for lower electronic states, in our DFT code, 4 runs (576 atoms): 34 to 95 s each on one H100.", "HSE06 single point of the host alone in the perfect supercell, with a search for lower electronic states, in our DFT code (576 atoms): 38 s on one H100.", "dielectric-dependent r²SCAN hybrid single point of the defect in the perfect supercell, with a search for lower electronic states, in our DFT code (576 atoms): 48 s on one H100.", "dielectric-dependent r²SCAN hybrid single point of the host alone in the perfect supercell, with a search for lower electronic states, in our DFT code (576 atoms): 47 s on one H100."]}